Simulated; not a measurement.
{"formula": "Li2P2S6", "space_group": "C2/m", "property": "relaxed structure and formation energy", "method": {"name": "r²SCAN", "program": "dft", "known_error": "On compounds other than oxides and halides in our tests, it missed measured formation enthalpies by 0.06 eV per atom and volumes by 1.6% on average. Its competing phases and elements may have used any of our builds. Put on one zero, their energies agreed within 0.13 meV per atom in nine of ten, but about one magnetic run in fifty ended in another state."}, "notes": ["The hull is built from a list of measured and predicted phases of these elements, in the same method. Most of those were relaxed by a learned potential and then loosely by DFT, which in a few left the potential's cell as it was.", "A label such as S1 counts that element's sites, in the structure's order.", "The formation energy is relative to bcc Li, black P (measured enthalpies usually start from red P or else from white P, which lies higher) and orthorhombic S₈.", "The gap in r²SCAN is typically 20 to 30% too narrow, by our tests."], "caution": "Some of these results are doubtful; see the notes after them.", "values": {"formation_energy_eV_per_atom": -0.678, "energy_above_hull_meV_per_atom": 16, "cohesive_energy_eV_per_atom": 3.44, "band_gap_eV": 2.12, "gap_is_direct": false, "least_direct_gap_eV": 2.49, "density_g_per_cm3": 2.1, "volume_Å3_per_atom": 21.25, "magnetic_order": "none", "dimensions_of_bonding": 3, "is_polar": false, "nearest_neighbours_Å": {"P–S": 1.98, "Li–S": 2.56}, "neighbours": {"Li": "4 S (2 at 2.56 and 2 at 2.60 Å) [LiS₄, with angles of 89, 97, 98 and 144°]", "P": "4 S (1 at 1.98, 1 at 2.00 and 2 at 2.14 Å)", "S1": "2 P at 2.14 Å (87° apart)", "S2": "1 P at 2.00 Å and 2 Li at 2.60 Å", "S3": "1 P at 1.98 Å and 2 Li at 2.56 Å"}, "shortest_distances_of_other_pairs_Å": {"Li–Li": 3.42}, "lowest_mixture_of_other_formulas": [{"formula": "Li4P2S6", "space_group": "P-3m1", "share_of_atoms": 0.6, "formation_energy_eV_per_atom": -1.025}, {"formula": "P2S7", "space_group": "P2_1/c", "share_of_atoms": 0.225, "formation_energy_eV_per_atom": -0.178, "structure_is_from": "the Materials Project"}, {"formula": "P4S10", "space_group": "P-1", "share_of_atoms": 0.175, "formation_energy_eV_per_atom": -0.221, "structure_is_from": "the Materials Project"}], "energy_above_that_mixture_meV_per_atom": 16}, "measured": ["Measured at an unlisted temperature: a = 11.116 Å, b = 7.007 Å, c = 6.525 Å and β = 125.57° (Dietrich et al., Inorganic Chemistry, 2017; COD 4350819). The relaxed volume is 2.8% larger. In the measured cell, the relaxed fractional coordinates put every atom within 0.04 Å of its measured place.", "Measured: volume 20.67 Å³/atom (diffraction)."], "structure": {"cell": {"a": 11.231, "b": 7.065, "c": 6.61, "beta": 125.88}, "sites": [["Li", "4g", 0, 0.2423, 0], ["P", "4i", 0.1519, 0, 0.5769], ["S", "4h", 0, 0.2205, 0.5], ["S", "4i", 0.1943, 0, 0.3226], ["S", "4i", 0.3199, 0, 0.9344]], "relaxed_in": "r²SCAN", "before_relaxation": {"source": "a measured one from the Crystallography Open Database", "space_group": "C2/m", "cell": {"a": 11.116, "b": 7.007, "c": 6.525, "beta": 125.57}, "sites": [["Li", "4g", 0, 0.2407, 0], ["P", "4i", 0.1539, 0, 0.5806], ["S", "4h", 0, 0.2212, 0.5], ["S", "4i", 0.1978, 0, 0.3261], ["S", "4i", 0.3192, 0, 0.9385]]}}, "notes_on_the_results": {"notes": ["A learned potential took the relaxation's first steps, and DFT finished it. Its relaxation looked for no distortion of lower symmetry, except any that an order of spins or orbitals brings. A separate calculation of its harmonic phonons, in the same method, gave an imaginary mode. That may mean that the crystal would distort at 0 K. These values are for the structure as given.", "Through its 4 S, Li shares edges with 2 Li, and corners with 4 P. Through its 4 S, P shares an edge with 1 P, and corners with 4 Li.", "Another structure of this formula, one built by analogy with a form of NaPS₃, in space group P2_1/m, is level with the crystal, and has nearly the same volume.", "The relaxed crystal is itself among the listed phases, and the Materials Project or the COD lists a sample in its space group.", "No moments survive from a start with parallel spins.", "The band gap is indirect, from Γ to the zone-boundary point k = (0, 0, 0.5). The least direct gap lies at Γ. Here k is in the reciprocal axes of the conventional cell."]}, "run_times": {"relaxation_and_ground_state": ["r²SCAN single point, 2 runs (10 atoms): 8 s (48 k-points, spin-polarised) and 10 s (192 k-points) on 4 vCPUs (AMD EPYC).", "r²SCAN relaxation (10 atoms, 48 k-points, 7 steps): 14 s on 4 vCPUs (AMD EPYC).", "r²SCAN single point with band energies, 2 runs (10 atoms, 48 k-points): 7 s (bands at 21 k-points) and 12 s (bands at 91 k-points) on 4 vCPUs (AMD EPYC).", "Together these used 3.4 vCPU-minutes."]}}